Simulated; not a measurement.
{"formula": "HfCo2Au", "space_group": "P4/mmm", "property": "Bader charges", "method": {"name": "r²SCAN, with Bader's analysis of the density", "program": "our DFT code", "known_error": "In our tests on over 100 crystals, our DFT code's and VASP's mean charges of an element differed by 0.01 e in the median, and by about 0.3 e at most, in perchlorates, where our DFT code's match a calculation with all the electrons."}, "notes": ["A Bader charge is not an oxidation state: in a salt it's usually smaller, and in an alloy it also counts how the atoms share the space.", "Our own script averages the atoms' charges, and gives any maximum of the density on a bond between two like atoms of a non-metal or metalloid to those atoms.", "Electrons between the atoms, as in an electride, count as an atom's unless the density has a maximum there.", "The values leave out spin–orbit coupling.", "The remaining notes are on the crystal's structure and ground state.", "r²SCAN puts the magnetic metals Cr, Fe and Co too low in energy beside many of their compounds, so one that has been made can seem unstable, most of all where that element is among its competing phases.", "r²SCAN can give a metal moments that are too large, or that the real one lacks, and can choose the wrong order."], "values": {"mean_charges_e": {"Hf": 1.67, "Co": -0.26, "Au": -1.14}, "mean_basin_volumes_Å3": {"Hf": 12.2, "Co": 12.6, "Au": 19.2}}, "structure": {"cell": {"a": 3.963, "c": 3.606}, "sites": [["Hf", "1a", 0, 0, 0], ["Co", "2e", 0, 0.5, 0.5], ["Au", "1c", 0.5, 0.5, 0]], "relaxed_in": "r²SCAN", "starting_structure": "a calculated one from the Alexandria database"}, "ground_state": {"method": "r²SCAN", "program": "our DFT code", "energy_above_hull_meV_per_atom": 154, "magnetic_order": "ferromagnetic"}, "run_times": {"this_property": ["Our DFT code, r²SCAN single point with Bader charges (4 atoms, 3,888 k-points, spin-polarised): 1.7 min on 4 vCPUs (AMD EPYC)."]}}